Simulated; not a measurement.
{"formula": "C9H8N2S", "space_group": "P4_3", "property": "refractive index and optical absorption", "method": {"name": "r²SCAN+rVV10 by independent particles, moved to HSE06's gap, without excitons, local fields, phonons or spin–orbit coupling", "program": "dft", "known_error": "In our tests on three crystals of molecules or rare-gas atoms the refractive index was 6 to 9% too high, partly because their relaxed cells are denser than the measured ones."}, "notes": ["The onsets rest on HSE06's gap, which is too narrow in such crystals, and leave out excitons, which lower a real edge and so take back much of that error, or reverse it. In our two tests, that gap lay 0.3 and 0.4 eV above the measured edge of absorption.", "Coordinates of k are in the reciprocal axes of the conventional cell.", "The remaining notes are on the crystal's structure and ground state.", "In a crystal of molecules, the gap in r²SCAN+rVV10 was typically 35 to 45% narrower than by G₀W₀ in our tests."], "structure": {"cell": {"a": 11.83, "c": 5.66}, "sites": [["C", "4a", -0.0031, 0.3384, 0.0079], ["C", "4a", 0.0026, 0.2108, 0.5964], ["C", "4a", 0.0764, 0.8143, 0.2707], ["C", "4a", 0.079, 0.7496, 0.4764], ["C", "4a", 0.077, 0.3645, 0.8336], ["C", "4a", 0.0782, 0.2995, 0.6266], ["C", "4a", 0.1566, 0.4578, 0.8677], ["C", "4a", 0.1682, 0.5182, 0.0718], ["C", "4a", 0.2927, 0.5751, 0.75], ["H", "4a", 0.0074, 0.612, 0.6687], ["H", "4a", 0.0048, 0.1612, 0.4352], ["H", "4a", 0.1357, 0.8829, 0.2459], ["H", "4a", 0.1404, 0.7678, 0.6136], ["H", "4a", 0.1246, 0.5095, 0.2381], ["H", "4a", 0.139, 0.3191, 0.4892], ["H", "4a", 0.307, 0.414, 0.4332], ["H", "4a", 0.3746, 0.6082, 0.4405], ["N", "4a", 0.2276, 0.4907, 0.6853], ["N", "4a", 0.3697, 0.6267, 0.614], ["S", "4a", 0.2696, 0.6214, 0.0402]], "relaxed_in": "r²SCAN+rVV10", "starting_structure": "a measured one from the Crystallography Open Database"}, "values": {"refractive_index_at_long_wavelengths": 1.9, "electronic_permittivity": 3.63, "refractive_index_at_589_nm": 1.99, "refractive_index_at_589_nm_by_polarisation": {"across c": 1.97, "along c": 2.02}, "birefringence_at_long_wavelengths": 0.051, "birefringence_at_589_nm": 0.048, "abbe_number": 13, "onset_of_direct_absorption_at_1_per_μm_eV": 3.58, "onset_above_band_gap_eV": 0.02, "onset_of_direct_absorption_at_10_per_μm_eV": 3.59, "direct_absorption_at_589_nm_per_μm": 0, "efficiency_of_an_ideal_solar_cell_0.5_μm_thick_by_direct_absorption_percent": 1.0}, "ground_state": {"method": "r²SCAN+rVV10", "program": "dft", "energy_above_hull_meV_per_atom": 196, "magnetic_order": "none"}, "notes_on_the_results": {"notes": ["Every transition is moved up by 0.72 eV, which makes the least direct gap 3.58 eV, as in HSE06. That is also its band gap, to within 0.02 eV.", "The transition across r²SCAN+rVV10's least direct gap, at a point near k = (0.5, 0, 0.42), is weak: its Kane energy 2|p|²/m is 0.50 eV, as a mean over polarisations (0.32 across c and 0.87 along c). That is summed over the 2 transitions within about 0.03 eV of the lowest. The first transition at that point whose mean Kane energy is 1 eV or more lies 1.49 eV higher. But absorption is strong just above that gap, so the transition across the least direct gap doesn't describe the edge.", "Up to 11 eV, the mean ε₂, smoothed by 0.1 eV, has 7 peaks, of which the lowest in energy and the most prominent are 3.7 at 3.9 eV, 6.3 at 5.3 eV, 3.4 at 5.9 eV and 2.1 at 7.6 eV.", "The remaining notes are on the crystal's structure and ground state.", "Its volume ends 6% smaller than in the measured structure from which it began. The calculation leaves out thermal and zero-point expansion."]}, "run_times": {"this_property": ["HSE06 single point with band energies (80 atoms, 12 k-points, bands at 5 k-points): 58 s on 32 vCPUs (Intel Xeon).", "r²SCAN+rVV10 single point with independent-particle optics (80 atoms, 24 k-points, 12-point k-mesh for the optics, 312 bands, k·p interpolation between the k-points): 55 s on 16 vCPUs (Intel Xeon).", "r²SCAN+rVV10 single point with independent-particle optics (80 atoms, 24 k-points, 1 k-point for the optics, 112 empty bands): 55 s on 16 vCPUs (Intel Xeon).", "Together these used 60 vCPU-minutes."]}}